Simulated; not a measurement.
{"formula": "NaNO2", "space_group": "Imm2", "property": "the optical frequencies, with the atoms that move in each", "method": {"name": "lattice dynamics at Γ, starting from the crystal as relaxed in r²SCAN+rVV10", "program": "our DFT code", "run_in": "r²SCAN+rVV10", "as_run": ["Our DFT code calculated the vibrations at Γ from displacements in r²SCAN+rVV10, for the relaxed crystal."], "in_general": "The harmonic frequencies at the zone centre of the primitive cell are calculated in the ground state's own method and magnetic order, for a metal or an insulator. They leave out the longitudinal shift, anharmonicity and the rest of the zone, so they can't show that a crystal is stable. Against 15 or more crystals' measurements, r²SCAN's and HSE06's highest frequency was typically 2 or 3% off, more if soft. Our DFT code gives the force constants, or VASP the forces on displaced atoms, from which our own scripts take them. The scripts impose the crystal's symmetry and the acoustic sum rule, and find the modes."}, "notes": ["Our DFT code calculated the vibrations at Γ from displacements in r²SCAN+rVV10, for the relaxed crystal."], "values": {"lowest_optical_vibration_at_Γ_in_cm⁻¹": 147, "highest_vibration_at_Γ_without_the_longitudinal_shift_in_cm⁻¹": 1367}, "structure": {"cell": {"a": 3.426, "b": 5.375, "c": 5.473}, "sites": [["Na", "2a", 0, 0, 0], ["N", "2a", 0, 0, 0.4641], ["O", "4d", 0, 0.1964, 0.5888]], "relaxed_in": "r²SCAN+rVV10", "starting_structure": "a measured one from the Crystallography Open Database"}, "notes_on_the_results": {"notes": ["Optical vibrations at Γ in cm⁻¹, each with the element that has the largest share of its kinetic energy: 147 (100% O), 173 (67% O), 177 (58% Na), 226 (67% Na), 229 (51% O), 251 (48% O), 844 (82% O), 1248 (64% N), 1367 (53% N). In a polar crystal these are the transverse frequencies.", "Each element's frequency in cm⁻¹, if one of its atoms moved in every primitive cell, all in step, with the other atoms held, as a root mean square over sites and directions: Na 173, N 847 and O 598. That leaves out the forces between an atom and its own copies, the nearest 3.4 Å away, so an atom that moved alone could be far faster. The root mean square of all the frequencies at Γ, with the three acoustic ones as zero, is 605 cm⁻¹."]}, "run_times": {"this_calculation": ["Our DFT code, r²SCAN+rVV10 finite-difference Γ-point phonons with their ground state (4 atoms, 288 k-points): 9.8 min on 4 vCPUs (Intel Xeon 6975P-C)."]}}